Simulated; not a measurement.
{"series": "Crystals in Pm-3m with 1 Zr and 1 X in the primitive cell: Hall coefficients", "what_changes": "the element X, and at times its site or the structure's type", "about": "These values are gathered from the members' own records, and the series may have further members that aren't given here. A pair of members is compared in the methods that have both. The methods disagree on it if two put it in opposite orders, each by more than any stated margin, and it's otherwise too close to tell if one is within that margin. Signs are counted likewise. A percentage is null where the mean size is within the margin. Agreement between methods doesn't show that they're right.", "quantities": [{"quantity": "the mean weak-field Hall coefficient at 295 K, for equal mean free paths, in 1e-10 m³/C", "methods_and_checks": ["Plane-wave PAW DFT, on perfect crystals at zero pressure, some of which may really be disordered, or stable only at another pressure or temperature. The main method is r²SCAN. Every method takes the main one's 0 K lattice. The transport is semiclassical, and the scattering isn't calculated: all states are assumed to have equal paths. The mean is a third of the Hall tensor's trace, and is negative for electrons. Our Hall coefficients missed their lab check, which was fixed beforehand for equal paths. In 15 nonmagnetic compounds at room temperature, two of them silicides and none an aluminide, the main method's differed from the measured ones by a median 59%, with one sign wrong, and 5 of 14 elements' signs were wrong too. For equal times the compounds' differed by 57%, with no sign wrong. With the phonons' own scattering they differed by 39%, with no sign wrong, in the 14 that gave a value. Most of the measurements are of films or were read off figures, and three doubtful ones were left out. Other studies of three of our worst misses, which we looked for only afterwards, differ from those used by up to tenfold and lie nearer to ours, so these figures may overstate our errors up to twofold."], "members": [{"member": "ZrRu (Pm-3m)", "r²SCAN": 2.66, "PBEsol": 1.85, "LAK": 2.7, "HSE06": 3.01, "r²SCAN with spin–orbit coupling": 2.66}, {"member": "ZrOs (Pm-3m)", "r²SCAN": 3.4, "PBEsol": 3.0, "LAK": 4.03, "HSE06": 4.26, "r²SCAN with spin–orbit coupling": 3.19}], "agreement": {"margin": 0.05, "all methods": {"on_each_member's_sign": {"agree": 2, "disagree": 0}, "on_each_pair's_order": {"agree": 1, "disagree": 0}}, "PBEsol against r²SCAN": {"on_each_member's_sign": {"agree": 2, "disagree": 0}, "on_each_pair's_order": {"agree": 1, "disagree": 0}, "mean_difference": -0.605, "mean_absolute_difference_as_percent_of_the_mean_size": 20.0, "mean_absolute_difference_in_changes_between_members_as_percent_of_their_mean_size": 55.4}, "LAK against r²SCAN": {"on_each_member's_sign": {"agree": 2, "disagree": 0}, "on_each_pair's_order": {"agree": 1, "disagree": 0}, "mean_difference": 0.335, "mean_absolute_difference_as_percent_of_the_mean_size": 11.1, "mean_absolute_difference_in_changes_between_members_as_percent_of_their_mean_size": 79.7}, "HSE06 against r²SCAN": {"on_each_member's_sign": {"agree": 2, "disagree": 0}, "on_each_pair's_order": {"agree": 1, "disagree": 0}, "mean_difference": 0.605, "mean_absolute_difference_as_percent_of_the_mean_size": 20.0, "mean_absolute_difference_in_changes_between_members_as_percent_of_their_mean_size": 68.9}, "r²SCAN with spin–orbit coupling against r²SCAN": {"on_each_member's_sign": {"agree": 2, "disagree": 0}, "on_each_pair's_order": {"agree": 1, "disagree": 0}, "mean_difference": -0.105, "mean_absolute_difference_as_percent_of_the_mean_size": 3.5, "mean_absolute_difference_in_changes_between_members_as_percent_of_their_mean_size": 28.4}}}, {"quantity": "the mean weak-field Hall coefficient at 295 K, for equal relaxation times, in 1e-10 m³/C", "methods_and_checks": ["Plane-wave PAW DFT, on perfect crystals at zero pressure, some of which may really be disordered, or stable only at another pressure or temperature. The main method is r²SCAN. Every method takes the main one's 0 K lattice. The transport is semiclassical, and the scattering isn't calculated: all states are assumed to have equal times. The mean is a third of the Hall tensor's trace, and is negative for electrons. Our Hall coefficients missed their lab check, which was fixed beforehand for equal paths. In 15 nonmagnetic compounds at room temperature, two of them silicides and none an aluminide, the main method's differed from the measured ones by a median 59%, with one sign wrong, and 5 of 14 elements' signs were wrong too. For equal times the compounds' differed by 57%, with no sign wrong. With the phonons' own scattering they differed by 39%, with no sign wrong, in the 14 that gave a value. Most of the measurements are of films or were read off figures, and three doubtful ones were left out. Other studies of three of our worst misses, which we looked for only afterwards, differ from those used by up to tenfold and lie nearer to ours, so these figures may overstate our errors up to twofold."], "members": [{"member": "ZrRu (Pm-3m)", "r²SCAN": 3.42, "PBEsol": 2.8, "LAK": 3.88, "HSE06": 4.8, "r²SCAN with spin–orbit coupling": 3.39}, {"member": "ZrOs (Pm-3m)", "r²SCAN": 5.19, "PBEsol": 4.65, "LAK": 5.82, "HSE06": 6.39, "r²SCAN with spin–orbit coupling": 5.04}], "agreement": {"margin": 0.05, "all methods": {"on_each_member's_sign": {"agree": 2, "disagree": 0}, "on_each_pair's_order": {"agree": 1, "disagree": 0}}, "PBEsol against r²SCAN": {"on_each_member's_sign": {"agree": 2, "disagree": 0}, "on_each_pair's_order": {"agree": 1, "disagree": 0}, "mean_difference": -0.58, "mean_absolute_difference_as_percent_of_the_mean_size": 13.5, "mean_absolute_difference_in_changes_between_members_as_percent_of_their_mean_size": 4.5}, "LAK against r²SCAN": {"on_each_member's_sign": {"agree": 2, "disagree": 0}, "on_each_pair's_order": {"agree": 1, "disagree": 0}, "mean_difference": 0.545, "mean_absolute_difference_as_percent_of_the_mean_size": 12.7, "mean_absolute_difference_in_changes_between_members_as_percent_of_their_mean_size": 9.6}, "HSE06 against r²SCAN": {"on_each_member's_sign": {"agree": 2, "disagree": 0}, "on_each_pair's_order": {"agree": 1, "disagree": 0}, "mean_difference": 1.29, "mean_absolute_difference_as_percent_of_the_mean_size": 30.0, "mean_absolute_difference_in_changes_between_members_as_percent_of_their_mean_size": 10.2}, "r²SCAN with spin–orbit coupling against r²SCAN": {"on_each_member's_sign": {"agree": 2, "disagree": 0}, "on_each_pair's_order": {"agree": 1, "disagree": 0}, "mean_difference": -0.09, "mean_absolute_difference_as_percent_of_the_mean_size": 2.1, "mean_absolute_difference_in_changes_between_members_as_percent_of_their_mean_size": 6.8}}}, {"quantity": "the mean weak-field Hall coefficient at 295 K, for the phonons' own scattering, in 1e-10 m³/C", "methods_and_checks": ["Plane-wave PAW DFT, on perfect crystals at zero pressure, some of which may really be disordered, or stable only at another pressure or temperature. The main method is r²SCAN. The linearised Boltzmann equation was solved at 295 K, at each functional's own 0 K lattice and without spin–orbit coupling, with harmonic phonons and their couplings from density-functional perturbation theory. It leaves out thermal expansion, anharmonicity, defects and all other scattering. The mean is a third of the Hall tensor's trace, and is negative for electrons. Our Hall coefficients missed their lab check, which was fixed beforehand for equal paths. In 15 nonmagnetic compounds at room temperature, two of them silicides and none an aluminide, the main method's differed from the measured ones by a median 59%, with one sign wrong, and 5 of 14 elements' signs were wrong too. For equal times the compounds' differed by 57%, with no sign wrong. With the phonons' own scattering they differed by 39%, with no sign wrong, in the 14 that gave a value. Most of the measurements are of films or were read off figures, and three doubtful ones were left out. Other studies of three of our worst misses, which we looked for only afterwards, differ from those used by up to tenfold and lie nearer to ours, so these figures may overstate our errors up to twofold."], "members": [{"member": "ZrRu (Pm-3m)", "r²SCAN": 10.4, "PBEsol": 8.91, "RPBE": 10.6}, {"member": "ZrOs (Pm-3m)", "r²SCAN": 12.1, "PBEsol": 9.87, "RPBE": 12.0}], "agreement": {"margin": 0.05, "all methods": {"on_each_member's_sign": {"agree": 2, "disagree": 0}, "on_each_pair's_order": {"agree": 1, "disagree": 0}}, "PBEsol against r²SCAN": {"on_each_member's_sign": {"agree": 2, "disagree": 0}, "on_each_pair's_order": {"agree": 1, "disagree": 0}, "mean_difference": -1.86, "mean_absolute_difference_as_percent_of_the_mean_size": 16.5, "mean_absolute_difference_in_changes_between_members_as_percent_of_their_mean_size": 43.5}, "RPBE against r²SCAN": {"on_each_member's_sign": {"agree": 2, "disagree": 0}, "on_each_pair's_order": {"agree": 1, "disagree": 0}, "mean_difference": 0.05, "mean_absolute_difference_as_percent_of_the_mean_size": 1.3, "mean_absolute_difference_in_changes_between_members_as_percent_of_their_mean_size": 17.6}}}, {"quantity": "the transverse magnetoresistance at 295 K, in 10 T and for a path of 10 nm, in %", "methods_and_checks": ["Plane-wave PAW DFT, on perfect crystals at zero pressure, some of which may really be disordered, or stable only at another pressure or temperature. The main method is r²SCAN. Every method takes the main one's 0 K lattice. The transport is semiclassical, and the scattering isn't calculated: all states are assumed to have equal paths. It's a mean over three axes at right angles, and has no lab check."], "members": [{"member": "ZrRu (Pm-3m)", "r²SCAN": 0.87, "PBEsol": 0.96, "LAK": 0.73, "HSE06": 0.71, "r²SCAN with spin–orbit coupling": 0.86}, {"member": "ZrOs (Pm-3m)", "r²SCAN": 1.1, "PBEsol": 1.1, "LAK": 1.2, "HSE06": 1.1, "r²SCAN with spin–orbit coupling": 0.82}], "agreement": {"margin": 0.01, "all methods": {"on_each_member's_sign": {"agree": 2, "disagree": 0}, "on_each_pair's_order": {"agree": 0, "disagree": 1}}, "PBEsol against r²SCAN": {"on_each_member's_sign": {"agree": 2, "disagree": 0}, "on_each_pair's_order": {"agree": 1, "disagree": 0}, "mean_difference": 0.045, "mean_absolute_difference_as_percent_of_the_mean_size": 4.6, "mean_absolute_difference_in_changes_between_members_as_percent_of_their_mean_size": 39.1}, "LAK against r²SCAN": {"on_each_member's_sign": {"agree": 2, "disagree": 0}, "on_each_pair's_order": {"agree": 1, "disagree": 0}, "mean_difference": -0.02, "mean_absolute_difference_as_percent_of_the_mean_size": 12.2, "mean_absolute_difference_in_changes_between_members_as_percent_of_their_mean_size": 104.3}, "HSE06 against r²SCAN": {"on_each_member's_sign": {"agree": 2, "disagree": 0}, "on_each_pair's_order": {"agree": 1, "disagree": 0}, "mean_difference": -0.08, "mean_absolute_difference_as_percent_of_the_mean_size": 8.1, "mean_absolute_difference_in_changes_between_members_as_percent_of_their_mean_size": 69.6}, "r²SCAN with spin–orbit coupling against r²SCAN": {"on_each_member's_sign": {"agree": 2, "disagree": 0}, "on_each_pair's_order": {"agree": 0, "disagree": 1}, "mean_difference": -0.145, "mean_absolute_difference_as_percent_of_the_mean_size": 14.7, "mean_absolute_difference_in_changes_between_members_as_percent_of_their_mean_size": 117.4}}}]}